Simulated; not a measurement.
{"material": "amorphous SiO₂/largely crystalline HfO₂ with an oxide layer of Pa", "family": "dipole layers between amorphous silica and largely crystalline hafnia", "design": {"dopant": "Pa", "codopant": null, "share": 50}, "added_cations_1e14_per_cm2": {"Pa": 7.26}, "method": "Learned potentials made this structure. NEP89 quenched the two films, and PET-MAD relaxed them, and then, with every mass set to 25 u, melted the middle of the stack at 5000 K, held it at 3200 K for 4.5 ps, cooled it to 1400 K in 9 ps and then to 100 K, and relaxed it. r²SCAN at 500 eV (PAW, Γ point, dipole correction) then relaxed it for up to 12 steps, towards 0.12 eV/Å. Atoms tagged 0 stayed where the potentials put them, and those tagged 2 moved as one body. The undoped stacks' and crystalline oxides' values were calculated beforehand in the DFT code, with the same PAW files. A threshold shift is the vacuum step of a blank, which is the same stack with a layer of HfO₂, less this stack's.", "check_against_measurements": "This method missed its check: for six elements, differences between mean shifts were 0.32 V off, where 0.25 was allowed and predicting no change gives 0.44. That supports a large change's direction, and not its size. The other quantities are unchecked. No measured shift was compared for Pa.", "limits": "There is no silicon channel, gate metal or fixed charge, and the layer was put at the interface by hand. The potentials have no explicit long-range electrostatics. PET-MAD's energies favour large dipoles more than r²SCAN's do, so it probably exaggerates differences between layers. The slab's free faces can set its gap. The melt's height is fixed by an assumed volume for each oxide, which the added thickness mostly repeats.", "note": "This is one small glass. Its step scatters from glass to glass by 0.6 to 1.2 V, depending on the layer, so only the mean of many is a prediction. A state's shares are as the DFT code divides it among the atoms, and another division would give other shares.", "zero_of_the_shifts": "The blank only adds HfO₂ to HfO₂, which should shift nothing, yet its vacuum step lies 0.26 ± 0.05 V from that of the stack with no layer, for an unknown cause. So the zero of these shifts is unsure by about that much, and those from the blank were mostly more negative than the measured ones.", "threshold_shift_of_all_cells_V": {"mean": -0.263, "standard_error": 0.056, "cells": 127, "mean_from_the_stack_with_no_layer": 0.001}, "r2SCAN": {"vacuum_step_hafnia_less_silica_eV": -1.396, "slab_gap_eV": 2.955, "highest_filled_state_shares": {"Si": 0.0, "O": 0.94, "Hf": 0.05, "Pa": 0.0}, "lowest_empty_state_shares": {"Si": 0.0, "O": 0.11, "Hf": 0.0, "Pa": 0.88}, "threshold_shift_V": 0.024, "largest_force_left_eV_per_angstrom": 0.049, "dopants": {"Pa": {"effective_coordination_number": 5.3, "oxygen_bond_angstrom": 2.17, "share_of_its_oxygens_on_Si": 0.31, "share_of_its_oxygens_on_Hf": 0.53}}, "Si_O_Si_bridges": 40, "oxygens_on_one_Si": 16, "O_O_bonds": 0}, "structure_from_the_learned_potentials": {"cell_angstrom": [10.5, 10.5, 30.0], "elements": "Si Si Si O Si O Si O O O O Si Si Si Si O O Si O Si Si O O Si O Si O O Si O O Si O Si O Si Si O Si Si Si O O O O O O O O Si O O O O Si O O O O O O O O O O O O O O O O O O Hf Hf O O O O O O O O O Hf O O O O O O O O Hf O O O Hf O Hf O O Hf O Hf Hf Hf O O O Hf O O Hf Hf O O Hf O O Hf Hf O O O Hf Hf O O Hf Hf O Hf O O O O Hf Hf O O Hf O O O O Pa O O O O O Pa Pa O Pa Pa O O O O Pa O Pa O O O O O Pa O O", "tags": "1011110001110111010111011010011010000100011100000101010010010000010101112111121121112221222121112212112211222222221122221121211112112121121212211111111111111111111111111111", "positions_angstrom": [[5.368, 7.717, 11.135], [4.583, 10.281, 6.364], [2.976, 6.288, 17.452], [0.33, 0.745, 11.58], [2.043, 8.844, 13.088], [8.203, 4.114, 10.322], [7.96, 3.932, 8.75], [3.571, 0.845, 5.606], [2.392, 4.998, 7.868], [9.788, 3.605, 18.654], [5.939, 6.854, 9.926], [9.131, 4.987, 11.35], [2.43, 1.911, 6.123], [3.84, 10.332, 11.157], [4.891, 2.513, 10.892], [2.948, 0.594, 10.027], [4.439, 0.126, 7.967], [2.872, 3.892, 12.839], [9.932, 1.533, 7.622], [7.018, 2.677, 13.004], [9.636, 10.301, 11.056], [6.59, 1.248, 13.683], [4.771, 2.489, 9.144], [2.75, 6.564, 11.506], [8.578, 5.326, 12.855], [3.667, 1.329, 8.768], [3.128, 6.319, 9.959], [2.744, 3.464, 5.695], [8.448, 7.494, 6.921], [9.795, 6.334, 15.834], [2.8, 7.733, 14.032], [3.612, 7.319, 6.651], [1.773, 2.872, 13.407], [7.721, 10.218, 6.182], [0.664, 5.128, 6.002], [2.115, 6.365, 8.699], [6.062, 6.389, 8.389], [3.858, 4.328, 14.078], [2.249, 4.91, 6.243], [8.604, 1.15, 8.476], [9.87, 1.815, 6.018], [6.1, 3.178, 11.74], [10.136, 8.921, 10.372], [9.098, 6.489, 10.663], [9.361, 3.34, 5.681], [0.924, 1.578, 5.554], [7.606, 2.42, 8.291], [9.434, 7.773, 8.198], [8.337, 8.736, 5.88], [9.932, 7.466, 9.699], [4.711, 6.505, 7.529], [3.078, 9.996, 12.533], [7.852, 10.403, 7.795], [8.608, 9.97, 12.267], [9.651, 4.77, 6.424], [9.295, 4.494, 7.997], [0.732, 6.553, 9.445], [6.132, 10.405, 5.837], [3.072, 6.178, 5.595], [8.509, 2.524, 12.492], [4.128, 8.732, 6.065], [7.008, 7.414, 7.614], [8.808, 6.131, 6.09], [6.715, 4.896, 8.379], [2.352, 7.602, 7.66], [4.523, 8.979, 10.576], [8.712, 0.802, 5.439], [4.318, 6.802, 12.05], [2.51, 1.845, 7.75], [8.858, 0.748, 9.986], [6.427, 8.131, 12.247], [2.231, 5.302, 12.326], [8.692, 1.56, 24.488], [3.2, 6.577, 20.47], [9.012, 10.339, 20.398], [9.549, 6.836, 18.694], [6.927, 3.773, 19.645], [8.661, 3.311, 22.533], [2.05, 4.977, 20.208], [10.459, 4.087, 11.54], [1.007, 8.546, 24.561], [4.601, 8.358, 20.778], [4.361, 3.226, 18.606], [6.427, 6.312, 14.765], [4.816, 5.048, 23.018], [8.695, 8.552, 24.497], [8.659, 10.299, 22.541], [3.205, 10.142, 18.525], [5.936, 3.302, 22.721], [3.446, 1.553, 24.5], [8.664, 6.81, 22.532], [4.76, 1.717, 20.841], [0.691, 6.804, 22.732], [3.268, 3.385, 20.418], [5.272, 8.907, 14.775], [4.134, 6.192, 18.626], [3.447, 8.543, 24.488], [7.405, 6.801, 24.114], [2.104, 1.804, 20.401], [10.072, 5.056, 23.019], [7.679, 1.336, 20.029], [9.865, 1.389, 14.45], [7.4, 3.306, 24.114], [3.412, 6.782, 22.54], [8.505, 6.88, 20.493], [2.453, 10.393, 20.324], [10.072, 8.551, 23.03], [3.406, 10.305, 22.543], [3.407, 3.292, 22.534], [3.445, 5.039, 24.494], [10.072, 1.554, 23.026], [1.005, 1.554, 24.556], [1.002, 5.054, 24.552], [7.403, 10.303, 24.122], [6.077, 8.611, 19.497], [2.637, 9.84, 15.816], [0.684, 3.304, 22.735], [2.156, 10.3, 24.131], [6.256, 8.549, 24.545], [0.685, 10.301, 22.748], [8.759, 3.188, 20.381], [6.119, 5.047, 18.278], [6.251, 5.052, 24.543], [7.036, 3.612, 14.371], [8.692, 5.06, 24.484], [8.195, 5.34, 14.753], [5.924, 1.862, 19.209], [6.854, 2.518, 17.354], [7.539, 10.296, 15.837], [2.155, 6.796, 24.124], [0.479, 8.349, 18.935], [9.901, 1.61, 20.99], [4.815, 1.553, 23.023], [9.917, 8.374, 20.837], [6.253, 1.559, 24.547], [5.783, 10.446, 18.607], [7.459, 8.786, 20.841], [4.823, 8.547, 23.021], [10.472, 2.367, 12.612], [5.931, 10.303, 22.737], [6.759, 6.608, 19.509], [2.156, 3.3, 24.122], [5.937, 6.798, 22.723], [4.554, 5.043, 20.97], [4.732, 1.272, 16.151], [9.366, 3.838, 15.679], [10.183, 5.06, 17.352], [1.638, 6.916, 18.092], [2.008, 8.278, 20.312], [9.743, 1.116, 17.01], [1.817, 7.863, 11.768], [10.487, 8.927, 16.918], [4.525, 6.722, 14.513], [8.332, 8.333, 16.775], [6.206, 8.196, 17.408], [0.738, 0.229, 15.752], [3.7, 3.18, 16.261], [7.722, 5.416, 17.137], [8.29, 8.094, 14.702], [8.509, 9.319, 18.614], [9.396, 5.091, 20.899], [8.164, 1.957, 15.904], [5.016, 0.938, 11.368], [7.107, 9.61, 13.682], [5.041, 4.76, 16.511], [2.018, 2.086, 16.292], [0.83, 9.513, 13.874], [3.695, 7.329, 16.449], [0.513, 10.273, 19.54], [4.454, 9.778, 16.769], [2.321, 4.917, 16.833], [3.576, 3.238, 11.501]]}, "structure_after_r2SCAN": {"cell_angstrom": [10.5, 10.5, 30.0], "elements": "Si Si Si O Si O Si O O O O Si Si Si Si O O Si O Si Si O O Si O Si O O Si O O Si O Si O Si Si O Si Si Si O O O O O O O O Si O O O O Si O O O O O O O O O O O O O O O O O O Hf Hf O O O O O O O O O Hf O O O O O O O O Hf O O O Hf O Hf O O Hf O Hf Hf Hf O O O Hf O O Hf Hf O O Hf O O Hf Hf O O O Hf Hf O O Hf Hf O Hf O O O O Hf Hf O O Hf O O O O Pa O O O O O Pa Pa O Pa Pa O O O O Pa O Pa O O O O O Pa O O", "tags": "1011110001110111010111011010011010000100011100000101010010010000010101112111121121112221222121112212112211222222221122221121211112112121121212211111111111111111111111111111", "positions_angstrom": [[5.378, 7.852, 11.021], [4.583, 10.281, 6.364], [3.351, 6.408, 17.378], [0.487, 0.78, 11.45], [2.109, 8.842, 13.153], [8.259, 4.151, 10.316], [7.96, 3.932, 8.75], [3.571, 0.845, 5.606], [2.392, 4.998, 7.868], [10.266, 3.794, 18.508], [5.917, 6.854, 9.914], [9.28, 5.007, 11.273], [2.43, 1.911, 6.123], [3.813, 10.354, 11.131], [4.975, 2.498, 10.855], [2.917, 0.641, 10.03], [4.439, 0.126, 7.967], [3.043, 3.904, 12.815], [9.932, 1.533, 7.622], [7.208, 2.608, 12.914], [9.78, 10.318, 10.991], [6.906, 1.15, 13.625], [4.771, 2.489, 9.144], [2.815, 6.628, 11.532], [8.906, 5.282, 12.841], [3.667, 1.329, 8.768], [3.113, 6.339, 9.984], [2.744, 3.464, 5.695], [8.448, 7.494, 6.921], [10.236, 6.437, 15.74], [2.903, 7.745, 14.077], [3.612, 7.319, 6.651], [1.927, 2.889, 13.319], [7.721, 10.218, 6.182], [0.664, 5.128, 6.002], [2.115, 6.365, 8.699], [6.062, 6.389, 8.389], [4.062, 4.232, 14.058], [2.249, 4.91, 6.243], [8.604, 1.15, 8.476], [9.87, 1.815, 6.018], [6.25, 3.068, 11.678], [10.266, 8.951, 10.286], [9.131, 6.542, 10.672], [9.361, 3.34, 5.681], [0.924, 1.578, 5.554], [7.606, 2.42, 8.291], [9.434, 7.773, 8.198], [8.337, 8.736, 5.88], [9.969, 7.487, 9.677], [4.711, 6.505, 7.529], [3.115, 9.985, 12.529], [7.852, 10.403, 7.795], [8.889, 9.918, 12.291], [9.651, 4.77, 6.424], [9.295, 4.494, 7.997], [0.724, 6.522, 9.42], [6.132, 10.405, 5.837], [3.072, 6.178, 5.595], [8.704, 2.498, 12.391], [4.128, 8.732, 6.065], [7.008, 7.414, 7.614], [8.808, 6.131, 6.09], [6.715, 4.896, 8.379], [2.352, 7.602, 7.66], [4.425, 9.017, 10.441], [8.712, 0.802, 5.439], [4.388, 6.976, 12.034], [2.51, 1.845, 7.75], [8.878, 0.728, 9.986], [6.526, 8.461, 11.931], [2.439, 5.374, 12.451], [9.124, 1.706, 24.35], [3.557, 6.654, 20.372], [9.419, 10.484, 20.264], [9.899, 6.963, 18.503], [7.412, 3.992, 19.396], [9.094, 3.457, 22.395], [2.477, 5.028, 20.195], [10.637, 4.117, 11.328], [1.44, 8.692, 24.423], [4.938, 8.604, 20.64], [4.81, 3.432, 18.443], [6.44, 6.135, 14.033], [5.249, 5.195, 22.879], [9.128, 8.699, 24.359], [9.091, 10.446, 22.403], [3.403, 9.863, 18.326], [6.368, 3.448, 22.583], [3.878, 1.699, 24.361], [9.097, 6.957, 22.394], [5.31, 1.982, 20.714], [1.124, 6.951, 22.594], [3.738, 3.462, 20.311], [5.533, 8.819, 14.646], [4.518, 6.307, 18.525], [3.88, 8.69, 24.35], [7.838, 6.948, 23.976], [2.689, 1.803, 20.173], [10.504, 5.203, 22.881], [8.124, 1.495, 19.807], [10.229, 1.581, 14.392], [7.833, 3.452, 23.976], [3.845, 6.928, 22.401], [8.877, 7.022, 20.359], [2.909, 10.365, 20.207], [10.504, 8.698, 22.892], [3.839, 10.452, 22.405], [3.84, 3.439, 22.396], [3.878, 5.186, 24.356], [10.505, 1.7, 22.888], [1.438, 1.701, 24.418], [1.435, 5.2, 24.413], [7.836, 10.45, 23.984], [6.468, 8.849, 19.418], [2.998, 10.16, 15.569], [1.116, 3.45, 22.597], [2.589, 10.446, 23.993], [6.689, 8.696, 24.407], [1.118, 10.448, 22.61], [9.209, 3.36, 20.218], [6.432, 5.279, 18.15], [6.683, 5.199, 24.405], [7.262, 3.571, 14.266], [9.125, 5.207, 24.346], [8.32, 5.504, 14.675], [6.381, 2.037, 19.02], [7.22, 2.636, 17.145], [8.116, 10.153, 15.582], [2.588, 6.942, 23.986], [0.897, 8.442, 18.844], [10.32, 1.768, 20.838], [5.248, 1.7, 22.885], [10.279, 8.487, 20.677], [6.686, 1.705, 24.408], [5.946, 10.638, 18.543], [7.833, 8.928, 20.78], [5.256, 8.694, 22.883], [10.663, 2.425, 12.45], [6.364, 10.449, 22.599], [7.134, 6.831, 19.326], [2.588, 3.446, 23.984], [6.37, 6.944, 22.585], [5.009, 5.19, 20.816], [5.062, 1.362, 16.136], [9.476, 4.008, 15.686], [10.675, 5.168, 17.149], [2.027, 6.906, 18.144], [2.336, 8.329, 20.336], [10.003, 1.243, 16.881], [1.814, 7.862, 11.842], [10.855, 9.073, 16.9], [4.629, 6.655, 14.429], [8.664, 8.302, 16.759], [6.488, 8.446, 17.302], [1.076, 0.402, 15.747], [4.097, 3.264, 16.194], [7.87, 5.876, 16.847], [8.308, 7.723, 14.718], [8.742, 9.437, 18.525], [9.808, 5.252, 20.758], [8.469, 2.02, 15.67], [5.001, 0.937, 11.373], [7.361, 9.458, 13.604], [5.303, 5.029, 16.337], [2.335, 2.279, 16.305], [0.931, 9.558, 13.956], [3.963, 7.53, 16.398], [0.92, 10.356, 19.471], [4.757, 9.809, 16.631], [2.695, 5.087, 16.656], [3.733, 3.342, 11.454]]}, "run_times": ["melt and quench of 2 cells with the learned potential PET-MAD, 64 runs (172 atoms): 2,159 to 5,336 s each on 4 vCPUs (AMD EPYC, Intel Xeon).", "r²SCAN relaxation, 128 runs (172 atoms): 265 to 5,356 s each on 16 vCPUs (AMD EPYC, Intel Xeon).", "HSE06 single point, 4 runs (172 atoms): 489 to 1,378 s each on 16 vCPUs (AMD EPYC, Intel Xeon)."]}